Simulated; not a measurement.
{"formula": "Co2Rh5Pt2", "space_group": "C2/m", "property": "orbital make-up of the electronic states", "method": {"name": "r²SCAN, with Löwdin's projections of the states", "program": "our DFT code", "known_error": "In our tests on 61 crystals, our DFT code and VASP agreed within 0.05 eV on a centre and 1 point on a share nine times in ten, but another choice of orbitals often changes a share by 10 to 60% of itself, and typically moves a centre by 0.1 eV, or by 0.3 for an early metal's d and 0.7 for a metal's p."}, "notes": ["Our DFT code projects the states on free atoms' orbitals, made orthogonal by Löwdin's method, and our own script averages over energy, so counts and shares are approximate.", "A shell's centre is the mean energy of the middle 80% of its filled states, over all its element's atoms, and its marks are the means around their 10% and 90% points. Its count includes its share of the bonds, so a formally empty shell has one too.", "Energies are from the Fermi level, and states are counted down to −12 eV. A shell may have gaps between its marks, so its centre is a mean and needn't be a level. Weight in a distant band can pull a mark far out, and the centre too.", "Densities of states are of both spins, and are converged to about 5%, except beside narrow peaks and in dips. Those at the Fermi level are averaged over about 0.1 eV, so beside a steep edge they take in its tail.", "The rest of the states lies in shells that aren't named, such as most elements' outer s, or in no orbital, as between the atoms. Most metals' empty p shells aren't projected on, so their neighbours' counts and shares take in part of that weight.", "These states are calculated without spin–orbit coupling, which would split Pt 5d.", "The remaining notes are on the crystal's structure and ground state.", "r²SCAN puts the magnetic metals Cr, Fe and Co too low in energy beside many of their compounds, so one that has been made can seem unstable, most of all where that element is among its competing phases.", "r²SCAN can give a metal moments that are too large, or that the real one lacks, and can choose the wrong order."], "values": {"filled_shells": {"Co 3d": {"electrons_per_atom": 7.6, "centre_eV": -2.88, "lower_mark_eV": -5.1, "upper_mark_eV": -0.7}, "Rh 4d": {"electrons_per_atom": 8.2, "centre_eV": -2.89, "lower_mark_eV": -5.5, "upper_mark_eV": -0.6}, "Pt 5d": {"electrons_per_atom": 8.9, "centre_eV": -3.8, "lower_mark_eV": -5.9, "upper_mark_eV": -1.0}}, "states_at_the_fermi_level_per_eV_per_atom": 1.01, "mean_states_per_eV_per_atom_in_ranges_from_the_fermi_level": {"−1.5 to 0 eV": 1.36, "−0.3 to 0 eV": 1.12, "0 to 0.3 eV": 0.96, "0 to 1.5 eV": 0.96}, "shares_at_the_fermi_level_percent": {"Rh 4d": 61, "Co 3d": 19, "Pt 5d": 13, "the rest": 7}, "states_at_the_fermi_level_per_eV_per_atom_of_its_element": {"Co 3d": 0.85, "Rh 4d": 1.11, "Pt 5d": 0.61}}, "structure": {"cell": {"a": 11.292, "b": 3.808, "c": 6.035, "beta": 108.29}, "sites": [["Co", "4i", 0.4436, 0, 0.6672], ["Rh", "2a", 0, 0, 0], ["Rh", "4i", 0.2187, 0, 0.3322], ["Rh", "4i", 0.3365, 0, 0.995], ["Pt", "4i", 0.109, 0, 0.6659]], "relaxed_in": "r²SCAN", "starting_structure": "a calculated one from the Alexandria database"}, "ground_state": {"method": "r²SCAN", "program": "our DFT code", "energy_above_hull_meV_per_atom": 37, "magnetic_order": "ferromagnetic"}, "notes_on_the_results": {"notes": ["Within 1.5 eV of the Fermi level the density of states, per eV and atom and averaged over about 0.1 eV, is highest (1.48) at −0.60 eV. Within 1.5 eV of the Fermi level it is lowest (0.45) at the upper end of that range."]}, "run_times": {"this_property": ["Our DFT code, r²SCAN single point with density of states (9 atoms, 600 k-points, 3,888-point k-mesh for the density of states, spin-polarised): 2.2 min on 16 vCPUs (AMD EPYC)."]}}